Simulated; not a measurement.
{"formula": "LiZnAs", "space_group": "F-43m", "property": "elastic stiffness", "method": {"name": "r²SCAN, from the stresses under strains of about 1% with the atoms relaxed, at 0 K", "program": "dft", "known_error": "In our tests of r²SCAN on semiconductors and insulators without moments, the bulk modulus was typically 6% from the measured one (167 crystals), and the shear modulus 4%, mostly too high (57)."}, "notes": ["The constants are the independent ones, in Voigt's notation.", "The first three moduli are a polycrystal's, as Hill's means of Reuss's and Voigt's bounds, and they give the sound speeds and the Debye temperature. The hydrostatic bulk modulus is a single crystal's, in the limit of zero pressure. The minimum conductivity is Cahill's estimate of what vibrations alone would carry in the same solid fully disordered, at high temperature, and isn't the crystal's.", "An elastically stable crystal can still have unstable vibrations.", "The remaining notes are on the crystal's structure and ground state.", "The gap in r²SCAN is typically 20 to 30% too narrow, by our tests."], "caution": "The crystal's structure or ground state is in some doubt; see the notes after the results.", "values": {"bulk_modulus_GPa": 61.1, "shear_modulus_GPa": 46.9, "young_modulus_GPa": 112, "poisson_ratio": 0.19, "elastically_stable": true, "elastic_constants_GPa": {"C11": 115, "C12": 34.1, "C44": 51.7}, "density_g_per_cm3": 4.75, "hydrostatic_bulk_modulus_GPa": 61.1, "bulk_modulus_bounds_GPa": [61.1, 61.1], "shear_modulus_bounds_GPa": [46.6, 47.2], "universal_anisotropy_index": 0.07, "bulk_over_shear_modulus": 1.3, "young_moduli_along_x_y_z_GPa": [99.6, 99.6, 99.6], "linear_compressibilities_along_x_y_z_per_TPa": [5.45, 5.45, 5.45], "longitudinal_sound_speed_km_per_s": 5.1, "transverse_sound_speed_km_per_s": 3.14, "mean_sound_speed_km_per_s": 3.47, "debye_temperature_K": 400, "minimum_lattice_thermal_conductivity_W_per_m_K": 0.95}, "measured": ["Measured: density 4.58 g/cm³ (zincblende)."], "structure": {"cell": {"a": 5.905}, "sites": [["Li", "4a", 0, 0, 0], ["Zn", "4b", 0.5, 0.5, 0.5], ["As", "4c", 0.25, 0.25, 0.25]], "relaxed_in": "r²SCAN", "starting_structure": "a calculated one from the Materials Project"}, "ground_state": {"method": "r²SCAN", "program": "dft", "energy_above_hull_meV_per_atom": 0, "magnetic_order": "none"}, "notes_on_the_results": {"notes": ["The remaining notes are on the crystal's structure and ground state.", "Learned potentials relaxed some other structures of this formula and put them higher, and DFT didn't calculate them, so one may still be lower."]}, "run_times": {"this_property": ["r²SCAN relaxation in a fixed cell for the elastic constants, 2 runs (3 atoms, 7×7×7 k-mesh): 8 s (3 steps) and 10 s (4 steps) on 4 vCPUs (AMD EPYC)."]}}